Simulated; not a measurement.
{"formula": "Cr(HSeO3)(SeO3)·2H2O", "space_group": "Pc", "property": "magnetic ground state among collinear orders", "method": {"name": "r²SCAN+U+rVV10 (U = 1 eV on Cr)", "program": "dft", "known_error": "On oxides and halides with a U in our tests, it told rightly whether a magnet has a net moment or is an antiferromagnet in 158 of 184, missed measured ordered moments by 0.3 μB on average, and gave an order to 10 of 11 that really have none. Its competing phases and elements may have used any of our builds. Put on one zero, their energies agreed within 0.13 meV per atom in nine of ten, but about one magnetic run in fifty ended in another state."}, "notes": ["The moments are spins alone, and a site's is that within a sphere whose radius is about 0.4 of its atom's shortest bond.", "In our tests on oxides, the gap in r²SCAN with a U missed measured ones by 0.5 eV on average, and was about as often too wide as too narrow."], "caution": "Some of these results are doubtful; see the notes after them.", "structure": {"cell": {"a": 7.322, "b": 6.557, "c": 8.83, "beta": 126.93}, "sites": [["Cr", "2a", 0, 0.2473, 0], ["H", "2a", 0.3056, 0.4779, 0.7089], ["H", "2a", 0.299, 0.4833, 0.0288], ["H", "2a", 0.498, 0.2805, 0.9903], ["H", "2a", 0.6891, 0.0219, 0.9634], ["H", "2a", 0.6883, 0.0178, 0.2843], ["Se", "2a", 0.2696, 0.0554, 0.4188], ["Se", "2a", 0.7415, 0.438, 0.587], ["O", "2a", 0.0869, 0.1477, 0.8437], ["O", "2a", 0.2035, 0.4921, 0.0721], ["O", "2a", 0.2532, 0.1, 0.2204], ["O", "2a", 0.4717, 0.4342, 0.9494], ["O", "2a", 0.5295, 0.0643, 0.0472], ["O", "2a", 0.7448, 0.3997, 0.7776], ["O", "2a", 0.7884, 0.0101, 0.9227], ["O", "2a", 0.9166, 0.3591, 0.1579]], "relaxed_in": "r²SCAN+U+rVV10 (U = 1 eV on Cr)", "starting_structure": "a guess, made by putting other elements into another crystal's structure, and relaxing or resizing it with learned potentials"}, "values": {"magnetic_order": "ferromagnetic", "kind_of_order_is_decided_in_this_method": false, "net_moment_μB_per_formula_unit": 3.0, "magnetisation_T": 0.21, "site_moments_μB": {"Cr": 2.41}, "list_of_orders": [{"order": "parallel spins", "energy_meV_per_magnetic_atom": 0}, {"order": "spins opposed in none of the Cr–Cr pairs at 5.48 Å, none at 6.56 Å and all at 6.69 Å", "energy_meV_per_magnetic_atom": 0.0}, {"order": "spins opposed in half of the Cr–Cr pairs at 5.48 Å, none at 6.56 Å and half at 6.69 Å", "energy_meV_per_magnetic_atom": 0.7}, {"order": "spins opposed in half of the Cr–Cr pairs at 5.48 Å, all at 6.56 Å and half at 6.69 Å", "energy_meV_per_magnetic_atom": 0.7}, {"order": "spins opposed in all of the Cr–Cr pairs at 5.48 Å, all at 6.56 Å and none at 6.69 Å", "energy_meV_per_magnetic_atom": 0.8}]}, "ground_state": {"method": "r²SCAN+U+rVV10", "program": "dft", "energy_above_hull_meV_per_atom": 0}, "notes_on_the_results": {"notes": ["By their coarse meshes of k-points, the list's energies can be several meV off.", "The lowest orders that were compared lie within 1 meV per magnetic atom of each other, so in this method the crystal would order only below about 10 K, if at all, unless other pairs of spins couple more strongly.", "The magnetic order is undecided, since the lowest states are too close to rank with confidence. One of them has opposed spins and no net moment, and the values are for another.", "This is the lowest state found from 14 collinear starts. The list's distances and energies, per Cr, are from rougher runs with fewer k-points, on the structure relaxed from parallel spins. With the full k-points, and relaxed only where that promised a gain, the best other state lies 0.1 meV per Cr higher. The gap depends on the order: in r²SCAN+U+rVV10 and on the same k-points, another state, with opposed spins and no net moment, has a gap that is 0.06 eV wider. In the rougher runs, an opposed order at +1.6 meV per Cr has a gap in r²SCAN+U+rVV10 that is 0.31 eV wider than parallel spins'. The list leaves out further states, from +0.8 up."]}}